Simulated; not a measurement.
{"formula": "K2Cu2HfSe4", "space_group": "C2/m", "property": "relaxed structure and formation energy", "method": {"name": "r²SCAN", "program": "dft", "known_error": "On compounds other than oxides and halides in our tests, it missed measured formation enthalpies by 0.06 eV per atom and volumes by 1.6% on average. Its competing phases and elements may have used any of our builds. Put on one zero, their energies agreed within 0.13 meV per atom in nine of ten, but about one magnetic run in fifty ended in another state."}, "notes": ["A learned potential took the relaxation's first steps, and DFT finished it. No distortion of lower symmetry was looked for, except any that an order of spins or orbitals brings, so the crystal may be unstable against one.", "The values with spin–orbit coupling rest on a further run, with no atom moved. All the others leave it out.", "The hull is built from a list of measured and predicted phases of these elements, in the same method. Most of those were relaxed by a learned potential and then loosely by DFT, which in a few left the potential's cell as it was.", "In our tests the cohesive energies of 22 transition metals missed by 0.4 eV per atom on average, and a compound carries its elements' errors in proportion.", "A label such as Se1 counts that element's sites, in the structure's order.", "The formation energy is relative to bcc K, fcc Cu, hcp Hf and trigonal Se.", "Our list of phases has no other structure of this formula, so none was compared.", "r²SCAN puts Cu's and Ag's filled d levels too high, so such a compound's gap is typically 0.6 to 1.1 eV too narrow, and can close."], "caution": "Some of these results are doubtful; see the notes after them.", "structure": {"cell": {"a": 14.486, "b": 3.936, "c": 7.763, "beta": 109.32}, "sites": [["K", "4i", 0.136, 0, 0.5659], ["Cu", "4i", 0.3156, 0, 0.0124], ["Hf", "2a", 0, 0, 0], ["Se", "4i", 0.1942, 0, 0.1828], ["Se", "4i", 0.4823, 0, 0.228]], "relaxed_in": "r²SCAN", "before_relaxation": {"source": "a calculated one from the Alexandria database", "space_group": "C2/m", "cell": {"a": 14.568, "b": 3.958, "c": 7.837, "beta": 109.01}, "sites": [["K", "4i", 0.1365, 0, 0.5679], ["Cu", "4i", 0.3179, 0, 0.0135], ["Hf", "2a", 0, 0, 0], ["Se", "4i", 0.1936, 0, 0.182], ["Se", "4i", 0.4837, 0, 0.2284]]}}, "values": {"formation_energy_eV_per_atom": -1.146, "energy_above_hull_meV_per_atom": 1, "cohesive_energy_eV_per_atom": 4.03, "band_gap_eV": 0.1, "gap_is_direct": true, "least_direct_gap_eV": 0.1, "density_g_per_cm3": 5.56, "volume_Å3_per_atom": 23.2, "magnetic_order": "none", "formation_energy_with_spin_orbit_eV_per_atom": -1.144, "band_gap_with_spin_orbit_eV": 0.1, "least_direct_gap_with_spin_orbit_eV": 0.1, "dimensions_of_bonding": 3, "is_polar": false, "nearest_neighbours_Å": {"Cu–Se": 2.44, "Hf–Se": 2.7, "K–Se": 3.25}, "neighbours": {"K": "7 Se at 3.25 to 3.44 Å", "Cu": "4 Se (1 at 2.44, 2 at 2.46 and 1 at 2.53 Å), 2 Cu at 2.70 Å and 2 Hf at 3.35 Å [CuSe₄ tetrahedron, angles 105 to 114°]", "Hf": "6 Se (2 at 2.70 and 4 at 2.71 Å) and 4 Cu at 3.35 Å [HfSe₆ octahedron]", "Se1": "3 Cu (2 at 2.46 and 1 at 2.53 Å), 1 Hf at 2.70 Å and 3 K (2 at 3.25 and 1 at 3.35 Å)", "Se2": "1 Cu at 2.44 Å, 2 Hf at 2.71 Å and 4 K (2 at 3.34 and 2 at 3.44 Å)"}, "shortest_distances_of_other_pairs_Å": {"K–Cu": 3.58, "K–K": 3.73, "Hf–Hf": 3.94}, "lowest_mixture_of_other_formulas": [{"formula": "KCuHfSe3", "space_group": "P2_1/m", "share_of_atoms": 0.593, "formation_energy_eV_per_atom": -1.3, "structure_is_from": "Alexandria"}, {"formula": "K3Cu4Se4", "space_group": "Pbam", "share_of_atoms": 0.272, "formation_energy_eV_per_atom": -0.764, "structure_is_by_analogy": true}, {"formula": "K4HfSe4", "space_group": "Pnma", "share_of_atoms": 0.111, "formation_energy_eV_per_atom": -1.525, "structure_is_by_analogy": true}, {"formula": "Cu", "share_of_atoms": 0.025}], "energy_above_that_mixture_meV_per_atom": 1}, "notes_on_the_results": {"notes": ["With a gap as narrow as this crystal's, r²SCAN can put the wrong valley lowest, as it does in Ge.", "Through its 4 Se, Cu shares edges with 2 Cu and 2 Hf, and corners with 2 Cu (Cu–Se–Cu 106°) and 1 Hf. Through its 6 Se, Hf shares edges with 4 Cu and 2 Hf, and corners with 2 Cu. That count leaves out K.", "The relaxed crystal is itself among the listed phases, one from Alexandria.", "No moments survive from a start with parallel spins.", "The band gap is direct, at Γ.", "Spin–orbit coupling changes the gap by at most a third, and on average narrows the direct gaps by under a third of the least one, so the bands are taken not to be inverted by it."]}, "run_times": {"relaxation_and_ground_state": ["The learned potential PET-MAD, first guess at the structure, which DFT may not use (9 atoms): 19 s on 4 vCPUs (Intel Xeon).", "r²SCAN single point, 6 runs (9 atoms): from 7 s (60 k-points) to 24 s (200 k-points) on 4 vCPUs, summing to 90 s.", "r²SCAN relaxation (9 atoms, 96 k-points, 5 steps): 9 s on 16 vCPUs (AMD EPYC).", "r²SCAN single point with band energies, 2 runs (9 atoms, 108 k-points): 22 s (bands at 178 k-points) and 23 s (bands at 16 k-points) on 4 vCPUs.", "r²SCAN+SOC single point with band energies, 2 runs (9 atoms, 60 k-points): 22 s (bands at 12 k-points) and 52 s (with a search for the band edges over many further k-points) on 4 vCPUs (AMD EPYC).", "Together these used 18 vCPU-minutes."]}}